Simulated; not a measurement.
{"formula": "USe2Br2", "space_group": "P-1", "property": "effective masses", "method": {"name": "r²SCAN+rVV10 without spin–orbit coupling or phonons, as the bare bands' conductivity masses, averaged over each edge's carriers at 300 K", "program": "The DFT code and BoltzTraP2 26.3.1"}, "notes": ["A carrier's mass is the harmonic mean over directions.", "The distance to the next band is the least at one k-point, among the states within 0.1 eV of the edge.", "The moments are held in their order, which a real crystal may have lost at 300 K. Another order, even of nearly the same energy, can halve or double a heavy mass.", "Values are capped at 50 mₑ. A heavier mass is only rough, and the interpolation's noise can make it far too light.", "In reality an actinide's 5f bands are much changed by spin–orbit coupling and by correlation, which are left out, so the figures for any edge that is made of them are only a rough guide.", "The remaining notes are on the crystal's structure and ground state.", "A partly filled 5f shell has several states in r²SCAN, and a calculation can end in one that is up to 0.1 eV per atom above the lowest, with another gap and another ranking of the magnetic orders.", "The ground state's moments on uranium are the spins alone, without the orbital moments that spin–orbit coupling brings. The real moments on uranium, and their order, may be quite different, or they may vanish.", "r²SCAN puts the filled 5f levels of uranium too high and the empty ones too low, so the real gap may be much wider than r²SCAN's, as it was by 1.5 to 2 eV in our tests of three dioxides.", "With spin–orbit coupling a gap in r²SCAN+rVV10 is usually too narrow, so it needn't be nearer the real one than the gap without.", "r²SCAN+rVV10 can choose the wrong magnetic order, or give one to a crystal that really has none."], "caution": "Some of these results are doubtful; see the notes after them.", "structure": {"cell": {"a": 7.125, "b": 7.47, "c": 7.485, "alpha": 66.5, "beta": 67.18, "gamma": 61.52}, "sites": [["U", "2i", 0.1438, 0.2078, 0.0019], ["Se", "2i", 0.0733, 0.5891, 0.6704], ["Se", "2i", 0.2494, 0.4645, 0.1275], ["Br", "2i", 0.1874, 0.9789, 0.7486], ["Br", "2i", 0.407, 0.8392, 0.2515]], "relaxed_in": "r²SCAN+rVV10", "starting_structure": "a calculated one from the Open Quantum Materials Database"}, "values": {"electron_mass_mₑ": 31, "electron_masses_by_direction_mₑ": {"at 6° from a": 16, "at 15° from the normal to the ab plane": 41, "at 2° from the normal to the ac plane": "over 50"}, "electron_mass_within_layers_mₑ": 28, "electron_density_of_states_mass_mₑ": 14, "effective_density_of_conduction_states_at_300_K_per_cm3": 1.4e+21, "distance_to_the_next_conduction_band_of_its_spin_eV": 0.0, "hole_mass_mₑ": "over 50", "hole_masses_by_direction_mₑ": {"at 4° from a": 37, "at 17° from the normal to the ab plane": "over 50", "normal to the ac plane": "over 50"}, "hole_mass_within_layers_mₑ": "over 50", "hole_density_of_states_mass_mₑ": 24, "effective_density_of_valence_states_at_300_K_per_cm3": 2.9e+21, "distance_to_the_next_valence_band_of_its_spin_eV": 0.0}, "ground_state": {"method": "r²SCAN+rVV10", "program": "dft", "energy_above_hull_meV_per_atom": 0, "magnetic_order": "antiferromagnetic"}, "notes_on_the_results": {"notes": ["Electrons: 15.6 mₑ at 6° from a, 40.8 at 15° from the normal to the ab plane and 130 at 2° from the normal to the ac plane, with a harmonic mean of 31.1. Within the layers the mass runs from 15.7 mₑ at 2° from a to 110 at 15° from the normal to the ac plane, with a harmonic mean of 27.6, or 23.9 with the heavier counted as 50. Their density-of-states mass, with all bands and valleys, is 14.4 mₑ. At the edge's own wavevector, the next band of its spin lies 0.17 eV higher. Among the states within 0.1 eV of the edge, that vertical distance falls to zero.", "Holes: 37.3 mₑ at 4° from a, 56 at 17° from the normal to the ab plane and 510 normal to the ac plane, with a harmonic mean of 64. Within the layers the mass runs from 37.4 mₑ along a to 310 at 15° from the normal to the ac plane, with a harmonic mean of 67, or 42.8 with the heavier counted as 50. Their density-of-states mass, with all bands and valleys, is 23.8 mₑ. At the edge's own wavevector, the next band of its spin lies 0.02 eV lower. Among the states within 0.1 eV of the edge, that vertical distance falls to zero.", "The gap of these bands, 0.97 eV, is well under HSE06's, 2.27, so their edges may be other states than the real ones, or have other shapes.", "The magnetic cell is twice as large as the crystal's primitive cell. That folds the bands, so the next band can be the same one, brought from another wavevector."], "on_the_method": {"known_error": "We have no test on magnets or on bands as narrow as its electrons' and holes', whose masses depend strongly on the functional, and whose real carriers often hop as small polarons."}}, "run_times": {"this_property": ["r²SCAN+rVV10 single point with band energies, 6 runs (20 atoms, 72 k-points, spin-polarised): from 29 s (bands at 2 k-points) to 4.0 min (bands at 320 k-points) on 16 vCPUs, summing to 13 min.", "BoltzTraP2, band interpolation and Boltzmann transport (20 atoms, 22 bands, 144 irreducible k-points): 10 s on 4 vCPUs (AMD EPYC).", "Together these used 3.4 vCPU-hours."]}}